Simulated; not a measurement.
{"formula": "GdSi", "space_group": "Pnma", "property": "relaxed structure and ground state", "method": {"name": "RPBE", "program": "dft", "in_general": "The crystal is relaxed with density functional theory in a plane-wave PAW code, using RPBE, a GGA functional, with spin. DFT starts from a learned potential's guess (PET-MAD or PET-OMat) where that lies near the starting structure, and from the starting structure too where the guess goes far. A few collinear magnetic orders are tried wherever a moment survives, and the relaxation keeps the starting symmetry unless such an order lowers it. All this is at 0 K, for perfectly ordered crystals, without zero-point energy, spin–orbit coupling, a Hubbard U or long-range dispersion forces."}, "structure": {"cell": {"a": 8.085, "b": 3.897, "c": 5.813}, "sites": [["Gd", "4c", 0.1791, 0.25, 0.1144], ["Si", "4c", 0.037, 0.25, 0.6259]], "relaxed_in": "RPBE", "starting_structure": "a measured one from the Crystallography Open Database", "before_relaxation": {"space_group": "Pnma", "cell": {"a": 7.973, "b": 3.858, "c": 5.753}, "sites": [["Gd", "4c", 0.1791, 0.25, 0.1143], ["Si", "4c", 0.0371, 0.25, 0.6269]]}}, "values": {"volume_Å3_per_atom": 22.89, "density_g_per_cm3": 6.72, "formation_energy_eV_per_atom": -0.779, "band_gap_eV": 0.0, "magnetic_order": "antiferromagnetic", "net_spin_moment_μB_per_formula_unit": 0.0, "largest_atomic_spin_moment_μB": 7.05}, "measured": ["Measured at an unlisted temperature: a = 7.973 Å, b = 3.858 Å and c = 5.753 Å (Nagaki and Simon, Acta Crystallographica C, 1990; COD 9007791). The relaxed volume is 3.5% larger. In the measured cell, the relaxed fractional coordinates put every atom within 0.01 Å of its measured place."], "notes_on_the_results": {"notes": ["Relaxed GdSi: space group Pnma, 8 atoms in the primitive cell, 22.89 Å³ per atom, 6.72 g/cm³", "Neighbours: Gd has 7 Si at 3.01 to 3.21 Å and 6 Gd (4 at 3.68 and 2 at 3.74 Å). Si has 2 Si at 2.51 Å (102° apart) and 7 Gd at 3.01 to 3.21 Å.", "Formation energy: −0.779 eV per atom, from ferromagnetic hcp Gd (space group P6_3/mmc) and Si (space group Fd-3m).", "Magnetism: antiferromagnetic, with no net moment. Spins are opposed in half of the Gd–Gd pairs at 3.68 Å and in half at 3.74 Å. The moments within atomic spheres, whose radii are about 0.4 of each atom's shortest bond and so grow with it, are Gd ±7.05 μB.", "This is the lowest state found from 13 collinear starts. On the structure relaxed from parallel spins, rougher runs with fewer k-points give the states these energies in meV per Gd, by the share of Gd–Gd pairs that are opposed: this order (half at 3.68 Å, half at 3.74 Å, all at 4.33 Å, none at 5.81 Å and all at 5.85 Å), −9.0; half at 3.68 Å, half at 3.74 Å, none at 4.33 Å, none at 5.81 Å and none at 5.85 Å, −6.4; half at 3.68 Å, half at 3.74 Å, half at 4.33 Å, none at 5.81 Å and half at 5.85 Å, −4.3; half at 3.68 Å, none at 3.74 Å, half at 4.33 Å, all at 5.81 Å and half at 5.85 Å, −1.3; parallel, 0; all at 3.68 Å, none at 3.74 Å, all at 4.33 Å, none at 5.81 Å and all at 5.85 Å, +10.3. With each relaxed and with the full k-points, this state lies 7.4 meV per Gd below parallel spins. The list leaves out further states, from −1.2 up.", "Band gap (RPBE): none, so it is a metal. The density of states at the Fermi level, averaged over about 0.1 eV, is 0.47 per eV per atom."]}, "run_times": {"this_calculation": ["RPBE single point, 11 runs (8 atoms, spin-polarised): from 7 s (48 k-points) to 33 s (500 k-points) on 4 vCPUs, summing to 3.0 min.", "RPBE single point, 11 runs (16 atoms, spin-polarised): from 6 s (90 k-points, light settings) to 61 s (250 k-points) on 16 vCPUs, summing to 2.9 min.", "RPBE relaxation, 3 runs (spin-polarised): from 9 s (8 atoms, 210 k-points, 6 steps) to 16 s (16 atoms, 120 k-points, 5 steps) on 16 vCPUs (AMD EPYC), summing to 40 s.", "RPBE single point with band energies (16 atoms, 250 k-points, bands at 192 k-points, spin-polarised): 31 s on 16 vCPUs (AMD EPYC).", "Together these used 77 vCPU-minutes."]}}